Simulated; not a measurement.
{"formula": "Ba2NiUS5", "space_group": "Cmc2_1", "property": "magnetic ground state among collinear orders", "method": {"name": "r²SCAN+rVV10", "program": "dft", "known_error": "On compounds of Ce, Yb and the actinides in our tests, it told rightly whether a magnet has a net moment or is an antiferromagnet in 29 of 41, and gave moments to 30 of 43 that have no magnetic order. Its competing phases and elements may have used any of our builds. Put on one zero, their energies agreed within 0.13 meV per atom in nine of ten, but about one magnetic run in fifty ended in another state."}, "notes": ["The moments are spins alone, and a site's is that within a sphere whose radius is about 0.4 of its atom's shortest bond.", "A label such as S1 counts that element's sites, in the structure's order.", "The values with spin–orbit coupling rest on a further run, with no atom moved and the spins started along c. All the others leave it out. A small change in an actinide's spin doesn't show that the coupling matters little.", "A partly filled 5f shell has several states in r²SCAN, and a calculation can end in one that is up to 0.1 eV per atom above the lowest, with another gap and another ranking of the magnetic orders.", "The moments on uranium are the spins alone, without the orbital moment, which opposes the spin and is usually as large or larger. The real moments on uranium, and their order, may be quite different, or they may vanish.", "Plain r²SCAN's moments in the antiferromagnetic metals that we tested were about right where the measured ones are large, but 1 to 2 μB too high where those are about 2 μB or less. Plain r²SCAN also gives moments, small or large, to many metals that have no magnetic order.", "r²SCAN puts the filled 5f levels of uranium too high and the empty ones too low, which can close a gap.", "Without a U, r²SCAN+rVV10 can turn an insulating sulfide or selenide with moments into a metal, as r²SCAN did GaV₄S₈ in our tests, though most such metals had no gap in HSE06 either."], "caution": "Some of these results are doubtful; see the notes after them.", "structure": {"cell": {"a": 4.142, "b": 17.337, "c": 12.765}, "sites": [["Ba", "4a", 0, 0.1212, 0], ["Ba", "4a", 0, 0.1148, 0.3594], ["Ni", "4a", 0, 0.4423, 0.0978], ["U", "4a", 0, 0.1922, 0.6883], ["S", "4a", 0, 0.0401, 0.6738], ["S", "4a", 0, 0.3132, 0.0468], ["S", "4a", 0, 0.3021, 0.3269], ["S", "4a", 0, 0.3423, 0.6799], ["S", "4a", 0, 0.5002, 0.9397]], "relaxed_in": "r²SCAN+rVV10", "starting_structure": "a calculated one from the Alexandria database"}, "values": {"magnetic_order": "antiferromagnetic", "kind_of_order_is_decided_in_this_method": false, "net_moment_μB_per_formula_unit": 0.0, "site_moments_μB": {"Ni": [1.26, -1.26], "U": [1.69, -1.69], "S1": [0.13, -0.13], "S2": [0.09, -0.09], "S3": [0.05, -0.05], "S4": [0.05, -0.05], "S5": [0.08, -0.08]}, "with_spin_orbit": {"sizes_of_spin_moments_μB": {"Ni": 1.24, "U": 1.53}}, "without_it_on_the_same_k_points": {"sizes_of_spin_moments_μB": {"Ni": 1.26, "U": 1.69}}, "list_of_orders": [{"order": "spins opposed in none of the Ni–U pairs at 3.33 Å, none at 6.44 Å and all of the Ni–Ni pairs at 6.69 Å", "energy_meV_per_magnetic_atom": -1.5}, {"order": "the ground state's order (spins opposed in all of the Ni–U pairs at 3.33 Å, none at 6.44 Å and all of the Ni–Ni pairs at 6.69 Å)", "energy_meV_per_magnetic_atom": -1.2}, {"order": "spins opposed in half of the Ni–U pairs at 3.33 Å, half at 6.44 Å and all of the Ni–Ni pairs at 6.69 Å", "energy_meV_per_magnetic_atom": -0.8}, {"order": "parallel spins", "energy_meV_per_magnetic_atom": 0}, {"order": "Ni opposed to U (spins opposed in all of the Ni–U pairs at 3.33 Å, all at 6.44 Å and none of the Ni–Ni pairs at 6.69 Å)", "energy_meV_per_magnetic_atom": 1.3}]}, "ground_state": {"method": "r²SCAN+rVV10", "program": "dft", "energy_above_hull_meV_per_atom": 20}, "notes_on_the_results": {"notes": ["By their coarse meshes of k-points, the list's energies can be several meV off.", "The magnetic order is undecided, since the lowest states are too close to rank with confidence. One of them has a net moment of 1.7 μB per formula unit, and the values are for another. Spins are opposed in all of the Ni–U pairs at 3.33 Å and in none of the Ni–Ni pairs at 4.14 Å. The spins form alternating (101) layers, 2.0 Å apart.", "This is the lowest state found from 15 collinear starts. The list's distances and energies, per Ni or U atom, are from rougher runs with fewer k-points, on the structure relaxed from parallel spins. With the full k-points, and relaxed only where that promised a gain, this state lies 3.3 meV per Ni or U atom below parallel spins. Relaxing this order promised next to no gain, so its structure is the one to which the parallel start relaxed. The order that is lowest in the list has no final run to set against this one, so the pattern of the opposed spins is in doubt. The list leaves out further states, from −0.8 up."]}}